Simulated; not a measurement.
{"material": "amorphous SiO₂/largely crystalline HfO₂ with an oxide layer of Ra", "family": "dipole layers between amorphous silica and largely crystalline hafnia", "design": {"dopant": "Ra", "codopant": null, "share": 50}, "added_cations_1e14_per_cm2": {"Ra": 7.26}, "method": "Learned potentials made this structure. NEP89 quenched the two films, and PET-MAD relaxed them, and then, with every mass set to 25 u, melted the middle of the stack at 5000 K, held it at 3200 K for 4.5 ps, cooled it to 1400 K in 9 ps and then to 100 K, and relaxed it. r²SCAN at 500 eV (PAW, Γ point, dipole correction) then relaxed it for up to 12 steps, towards 0.12 eV/Å. Atoms tagged 0 stayed where the potentials put them, and those tagged 2 moved as one body. The undoped stacks' and crystalline oxides' values were calculated beforehand in the DFT code, with the same PAW files. A threshold shift is the vacuum step of a blank, which is the same stack with a layer of HfO₂, less this stack's.", "check_against_measurements": "This method missed its check: for six elements, differences between mean shifts were 0.32 V off, where 0.25 was allowed and predicting no change gives 0.44. That supports a large change's direction, and not its size. The other quantities are unchecked. No measured shift was compared for Ra.", "limits": "There is no silicon channel, gate metal or fixed charge, and the layer was put at the interface by hand. The potentials have no explicit long-range electrostatics. PET-MAD's energies favour large dipoles more than r²SCAN's do, so it probably exaggerates differences between layers. The slab's free faces can set its gap. The melt's height is fixed by an assumed volume for each oxide, which the added thickness mostly repeats.", "note": "This is one small glass. Its step scatters from glass to glass by 0.6 to 1.2 V, depending on the layer, so only the mean of many is a prediction. A state's shares are as the DFT code divides it among the atoms, and another division would give other shares.", "zero_of_the_shifts": "The blank only adds HfO₂ to HfO₂, which should shift nothing, yet its vacuum step lies 0.26 ± 0.05 V from that of the stack with no layer, for an unknown cause. So the zero of these shifts is unsure by about that much, and those from the blank were mostly more negative than the measured ones.", "threshold_shift_of_all_cells_V": {"mean": -1.057, "standard_error": 0.083, "cells": 127, "mean_from_the_stack_with_no_layer": -0.793}, "r2SCAN": {"vacuum_step_hafnia_less_silica_eV": -0.052, "slab_gap_eV": 3.521, "highest_filled_state_shares": {"O": 0.95, "Si": 0.0, "Hf": 0.05, "Ra": 0.0}, "lowest_empty_state_shares": {"O": 0.65, "Si": 0.16, "Hf": 0.03, "Ra": 0.16}, "threshold_shift_V": -1.493, "largest_force_left_eV_per_angstrom": 0.108, "dopants": {"Ra": {"effective_coordination_number": 5.47, "oxygen_bond_angstrom": 2.773, "share_of_its_oxygens_on_Si": 0.32, "share_of_its_oxygens_on_Hf": 0.74}}, "Si_O_Si_bridges": 45, "oxygens_on_one_Si": 6, "O_O_bonds": 0}, "structure_from_the_learned_potentials": {"cell_angstrom": [10.5, 10.5, 30.0], "elements": "O Si Si Si O O O Si O O O O O O O Si O O Si Si O O Si O O Si O O Si O Si O Si O Si O O O Si O O O O O Si Si O O O Si O O O O Si O O Si O O O O O Si O Si O Si Si Si O O O O O Hf O Hf O O Hf Hf Hf Hf Hf O O O Hf O O O O Hf O Hf O O O O O O O O O O O O O Hf O Hf Hf O Hf Hf O O O O Hf Hf O O O Hf O O Hf O Hf Hf Hf O O O Hf O O O O Hf O O O O O Ra O Ra Ra O O O Ra Ra O Ra Ra Ra", "tags": "1110101001101010110001001000111010000111111011110110101010000101001110101111211111112121212222212212122212221221222111112111222111222211221221211111111111111111", "positions_angstrom": [[1.123, 7.667, 10.429], [6.649, 9.737, 10.312], [1.638, 8.016, 11.929], [6.634, 8.382, 7.412], [4.991, 4.139, 10.786], [3.826, 2.789, 8.727], [7.517, 0.585, 10.274], [9.465, 2.589, 8.179], [0.504, 2.255, 7.716], [6.954, 3.785, 13.825], [10.018, 5.51, 10.276], [0.215, 10.23, 7.673], [7.007, 8.767, 11.626], [9.564, 5.928, 5.992], [5.182, 10.284, 10.692], [0.152, 10.073, 6.038], [1.151, 1.814, 12.301], [7.785, 4.233, 10.953], [8.408, 1.641, 5.743], [4.251, 2.934, 7.187], [5.741, 6.997, 7.413], [4.247, 10.212, 13.09], [5.97, 5.375, 7.334], [7.142, 5.053, 6.271], [6.43, 6.417, 10.854], [5.689, 0.572, 6.005], [8.088, 7.968, 6.868], [10.138, 7.206, 8.302], [0.9, 0.482, 11.384], [2.098, 4.049, 13.447], [6.406, 4.86, 10.346], [8.391, 1.663, 7.377], [3.74, 3.119, 10.322], [6.766, 9.087, 8.854], [2.854, 0.858, 6.05], [1.548, 0.157, 5.378], [4.211, 0.313, 5.335], [1.424, 0.779, 9.894], [10.23, 7.058, 9.853], [8.502, 6.248, 12.368], [2.28, 3.728, 10.811], [6.039, 1.44, 12.825], [9.39, 2.327, 9.788], [4.683, 4.481, 6.888], [9.15, 4.957, 11.522], [3.842, 8.672, 13.543], [3.246, 7.848, 12.23], [9.82, 0.194, 11.326], [3.076, 2.492, 6.125], [8.755, 1.342, 10.913], [10.328, 4.168, 12.354], [6.43, 4.784, 8.77], [8.9, 7.814, 10.398], [9.149, 4.119, 7.783], [7.712, 7.321, 11.373], [2.651, 0.53, 7.66], [2.864, 8.906, 14.786], [9.586, 7.378, 6.769], [9.504, 0.503, 5.344], [8.792, 3.213, 5.344], [6.974, 1.133, 5.154], [3.903, 1.864, 11.357], [6.045, 9.573, 6.499], [4.864, 0.716, 11.975], [5.433, 1.809, 7.041], [8.686, 4.574, 6.289], [1.475, 9.664, 12.127], [7.347, 2.268, 13.473], [1.362, 3.44, 12.168], [1.196, 0.878, 8.294], [7.909, 1.576, 14.809], [10.424, 8.464, 5.872], [7.881, 2.372, 21.042], [5.06, 10.33, 21.128], [6.164, 3.26, 18.691], [3.828, 7.468, 16.352], [10.138, 1.261, 23.031], [3.092, 3.575, 20.635], [8.51, 10.096, 20.645], [10.472, 8.725, 18.695], [3.147, 10.359, 21.019], [6.572, 4.108, 20.637], [10.157, 8.92, 20.667], [1.705, 9.783, 18.408], [6.638, 5.04, 24.419], [1.621, 2.354, 21.217], [4.889, 8.992, 24.784], [6.499, 0.579, 18.92], [4.889, 7.624, 23.313], [10.128, 6.826, 15.523], [3.134, 3.789, 22.834], [6.638, 6.507, 23.025], [10.141, 3.789, 22.837], [10.137, 5.038, 24.422], [3.136, 1.26, 23.028], [4.891, 1.687, 18.462], [4.885, 3.742, 24.784], [1.39, 8.988, 24.785], [1.084, 10.357, 20.461], [10.137, 6.508, 23.029], [2.177, 8.388, 17.119], [1.39, 3.741, 24.796], [1.387, 0.931, 24.846], [8.388, 0.935, 24.845], [3.484, 3.43, 18.563], [8.384, 6.186, 24.843], [6.645, 3.787, 22.836], [4.889, 0.933, 24.838], [5.233, 8.525, 17.132], [4.888, 2.374, 23.313], [6.645, 9.037, 22.83], [0.761, 5.612, 14.502], [1.387, 7.623, 23.311], [1.387, 6.185, 24.843], [8.388, 7.625, 23.311], [9.976, 5.488, 21.043], [0.937, 0.626, 17.152], [4.774, 1.588, 16.548], [9.921, 4.602, 19.306], [1.218, 7.504, 21.221], [10.138, 10.285, 24.417], [3.175, 6.835, 20.5], [0.183, 4.136, 15.748], [4.588, 5.037, 20.483], [3.14, 6.509, 23.029], [6.64, 10.288, 24.415], [10.14, 9.037, 22.829], [3.192, 0.769, 19.146], [6.853, 0.638, 20.892], [8.177, 4.969, 21.331], [1.387, 2.376, 23.32], [8.39, 2.378, 23.318], [3.137, 10.284, 24.415], [8.393, 3.743, 24.795], [6.646, 5.602, 19.027], [8.968, 7.309, 20.942], [3.137, 5.037, 24.42], [6.641, 1.259, 23.026], [4.973, 2.513, 21.107], [4.89, 6.185, 24.846], [8.391, 8.991, 24.787], [4.924, 4.985, 18.236], [3.137, 9.036, 22.828], [1.855, 5.14, 20.555], [4.99, 7.77, 14.246], [2.428, 6.027, 15.417], [3.547, 6.486, 18.446], [0.82, 6.122, 17.831], [0.83, 7.164, 13.002], [4.704, 5.173, 13.645], [2.289, 2.451, 15.91], [5.0, 5.572, 16.339], [3.031, 8.769, 19.796], [4.82, 7.521, 21.289], [8.097, 3.96, 16.27], [0.293, 9.244, 15.081], [8.443, 2.12, 12.269], [6.167, 10.201, 15.501], [6.606, 8.094, 19.476], [10.113, 2.012, 19.523]]}, "structure_after_r2SCAN": {"cell_angstrom": [10.5, 10.5, 30.0], "elements": "O Si Si Si O O O Si O O O O O O O Si O O Si Si O O Si O O Si O O Si O Si O Si O Si O O O Si O O O O O Si Si O O O Si O O O O Si O O Si O O O O O Si O Si O Si Si Si O O O O O Hf O Hf O O Hf Hf Hf Hf Hf O O O Hf O O O O Hf O Hf O O O O O O O O O O O O O Hf O Hf Hf O Hf Hf O O O O Hf Hf O O O Hf O O Hf O Hf Hf Hf O O O Hf O O O O Hf O O O O O Ra O Ra Ra O O O Ra Ra O Ra Ra Ra", "tags": "1110101001101010110001001000111010000111111011110110101010000101001110101111211111112121212222212212122212221221222111112111222111222211221221211111111111111111", "positions_angstrom": [[1.102, 7.696, 10.374], [6.601, 9.761, 10.31], [1.555, 8.044, 11.901], [6.634, 8.382, 7.412], [4.915, 4.19, 10.77], [3.826, 2.789, 8.727], [7.425, 0.639, 10.238], [9.465, 2.589, 8.179], [0.504, 2.255, 7.716], [6.701, 3.807, 13.681], [9.972, 5.522, 10.241], [0.215, 10.23, 7.673], [7.008, 8.797, 11.604], [9.564, 5.928, 5.992], [5.11, 10.243, 10.67], [0.152, 10.073, 6.038], [1.07, 1.833, 12.261], [7.726, 4.236, 10.916], [8.408, 1.641, 5.743], [4.251, 2.934, 7.187], [5.741, 6.997, 7.413], [4.06, 10.236, 13.042], [5.97, 5.375, 7.334], [7.142, 5.053, 6.271], [6.391, 6.451, 10.802], [5.689, 0.572, 6.005], [8.088, 7.968, 6.868], [10.138, 7.206, 8.302], [0.819, 0.5, 11.364], [1.978, 4.071, 13.43], [6.346, 4.881, 10.356], [8.391, 1.663, 7.377], [3.693, 3.14, 10.328], [6.766, 9.087, 8.854], [2.854, 0.858, 6.05], [1.548, 0.157, 5.378], [4.211, 0.313, 5.335], [1.397, 0.772, 9.88], [10.204, 7.072, 9.858], [8.454, 6.256, 12.32], [2.218, 3.728, 10.781], [5.978, 1.346, 12.797], [9.339, 2.346, 9.776], [4.683, 4.481, 6.888], [9.084, 4.962, 11.474], [3.742, 8.68, 13.504], [3.148, 7.847, 12.187], [9.739, 0.223, 11.259], [3.076, 2.492, 6.125], [8.662, 1.383, 10.916], [10.246, 4.148, 12.272], [6.43, 4.784, 8.77], [8.867, 7.83, 10.364], [9.149, 4.119, 7.783], [7.673, 7.34, 11.342], [2.651, 0.53, 7.66], [2.685, 8.816, 14.698], [9.586, 7.378, 6.769], [9.504, 0.503, 5.344], [8.792, 3.213, 5.344], [6.974, 1.133, 5.154], [3.866, 1.865, 11.31], [6.045, 9.573, 6.499], [4.776, 0.687, 11.956], [5.433, 1.809, 7.041], [8.686, 4.574, 6.289], [1.373, 9.684, 12.104], [7.194, 2.298, 13.467], [1.286, 3.456, 12.144], [1.196, 0.878, 8.294], [7.701, 1.668, 14.845], [10.424, 8.464, 5.872], [7.317, 2.405, 20.976], [4.503, 10.37, 21.104], [5.627, 3.306, 18.635], [3.402, 7.532, 16.353], [9.584, 1.27, 22.955], [2.554, 3.608, 20.548], [7.979, 10.177, 20.552], [9.973, 8.693, 18.632], [2.588, 10.44, 20.96], [6.06, 4.159, 20.589], [9.592, 8.956, 20.579], [1.176, 9.826, 18.355], [6.084, 5.05, 24.343], [1.142, 2.325, 21.146], [4.335, 9.002, 24.708], [5.924, 0.6, 18.844], [4.335, 7.634, 23.237], [9.784, 6.949, 15.343], [2.58, 3.799, 22.757], [6.084, 6.517, 22.949], [9.587, 3.799, 22.76], [9.583, 5.048, 24.346], [2.582, 1.27, 22.952], [4.346, 1.736, 18.365], [4.331, 3.752, 24.708], [0.836, 8.998, 24.709], [0.519, 10.381, 20.391], [9.583, 6.518, 22.953], [1.737, 8.507, 17.017], [0.836, 3.751, 24.72], [0.833, 0.941, 24.77], [7.834, 0.944, 24.769], [2.964, 3.474, 18.478], [7.83, 6.196, 24.767], [6.091, 3.797, 22.76], [4.335, 0.942, 24.762], [4.823, 8.57, 17.079], [4.334, 2.383, 23.236], [6.091, 9.046, 22.754], [0.448, 5.694, 14.424], [0.833, 7.633, 23.235], [0.833, 6.195, 24.767], [7.834, 7.635, 23.235], [9.417, 5.562, 20.914], [0.401, 0.675, 17.147], [4.254, 1.603, 16.471], [9.303, 4.717, 19.163], [0.633, 7.502, 21.144], [9.584, 10.295, 24.34], [2.624, 6.87, 20.43], [-0.256, 4.227, 15.555], [4.036, 5.056, 20.444], [2.586, 6.519, 22.953], [6.086, 10.298, 24.339], [9.586, 9.047, 22.753], [2.675, 0.781, 19.071], [6.293, 0.679, 20.802], [7.667, 4.984, 21.336], [0.833, 2.386, 23.244], [7.836, 2.387, 23.242], [2.583, 10.294, 24.339], [7.839, 3.753, 24.719], [6.13, 5.655, 19.052], [8.368, 7.378, 20.92], [2.583, 5.047, 24.344], [6.088, 1.269, 22.95], [4.422, 2.531, 21.048], [4.336, 6.195, 24.77], [7.837, 9.001, 24.71], [4.447, 5.038, 18.205], [2.583, 9.046, 22.752], [1.291, 5.149, 20.449], [4.952, 7.861, 14.145], [2.073, 6.039, 15.421], [3.079, 6.563, 18.39], [0.338, 6.239, 17.727], [0.669, 7.193, 12.897], [4.454, 5.247, 13.675], [1.773, 2.583, 15.942], [4.659, 5.637, 16.336], [2.476, 8.804, 19.778], [4.254, 7.527, 21.234], [7.695, 4.21, 16.265], [0.062, 9.356, 14.964], [8.342, 2.128, 12.284], [5.909, 10.294, 15.571], [6.004, 8.189, 19.458], [9.554, 2.028, 19.503]]}, "run_times": ["melt and quench of 2 cells with the learned potential PET-MAD, 64 runs (160 atoms): 1,939 to 7,159 s each on 4 vCPUs (AMD EPYC, Intel Xeon).", "r²SCAN relaxation, 127 runs (160 atoms): 325 to 2,593 s each on 16 vCPUs (AMD EPYC, Intel Xeon).", "HSE06 single point, 4 runs (160 atoms): 514 to 801 s each on 16 vCPUs (AMD EPYC, Intel Xeon)."]}